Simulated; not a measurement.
{"formula": "Tl2NiPtO6", "space_group": "C2/m", "property": "plasma frequency and Fermi velocity", "method": {"name": "r²SCAN+U (U = 2.4 eV on Ni)", "program": "The DFT code and BoltzTraP2 26.3.1", "known_error": "In our tests on 28 metals, its plasma frequencies missed the measured ones by 13% in the median and were mostly too high, most of all in the magnets Fe and FeSn, at 1.7 and 2.6 times the measured."}, "notes": ["These figures depend on the U, and this method can leave a real Mott insulator metallic.", "These are the figures of the magnetic order that is given, and can change much with that order.", "The remaining notes are on the crystal's structure and ground state.", "r²SCAN+U can choose the wrong magnetic order, or give one to a crystal that really has none."], "caution": "Some of these results are doubtful; see the notes after them.", "values": {"plasma_frequency_eV": null, "rms_fermi_velocity_1e5_m_per_s": null, "resistivity_times_mean_free_path_1e-16_ohm_m2": null}, "structure": {"cell": {"a": 9.549, "b": 5.468, "c": 5.386, "beta": 122.9}, "sites": [["Tl", "4i", 0.2537, 0, 0.7771], ["Ni", "2a", 0, 0, 0], ["Pt", "2d", 0, 0.5, 0.5], ["O", "4i", 0.2592, 0, 0.3858], ["O", "8j", 0.0733, 0.2527, 0.8197]], "relaxed_in": "r²SCAN+U (U = 2.4 eV on Ni)", "starting_structure": "a calculated one from the Alexandria database"}, "ground_state": {"method": "r²SCAN+U", "program": "dft", "energy_above_hull_meV_per_atom": 88, "magnetic_order": "antiferromagnetic"}, "notes_on_the_results": {"notes": ["BoltzTraP2 interpolated the bands from 693 irreducible k-points. The sums over the Fermi surface are at 300 K, without spin–orbit coupling. The plasma frequency is Drude's, unscreened. All electrons are taken to have one mean free path λ, which isn't calculated. Correlations that make electrons heavier are left out. The figures below failed a check, so they are only a guide, and aren't given as values.", "The plasma frequency is 0.38 eV along b, 0.37 along [10−1] and 0.33 at 21° from the normal to the ab plane, with a root mean square of 0.36. The root-mean-square velocity is 2.03 × 10⁵ m/s. On their own k-mesh, these sums have 0.014 states per eV and atom at the Fermi level.", "The resistivity times λ is 895 × 10⁻¹⁶ Ω m² at 6° from a, 899 along b and 1100 at 6° from the normal to the ab plane, with a harmonic mean of 954. A product of over 999 isn't given as a value, since it is only rough, and the k-mesh's noise can make it far too low.", "With under 0.02 states per eV and atom at the Fermi level the sums are unsure, since the k-meshes may miss or misjudge such small pockets of carriers.", "The remaining notes are on the crystal's structure and ground state.", "The crystal comes out as a metal with its U, which suits insulators: a U favours moments, and an order of charges or orbitals that would open a gap can be missed."]}, "run_times": {"this_property": ["r²SCAN+U single point with band energies, 6 runs (20 atoms, 405 k-points, spin-polarised): from 29 s (bands at 104 k-points) to 51 s (bands at 320 k-points) on 16 vCPUs (AMD EPYC), summing to 4.6 min.", "BoltzTraP2, band interpolation and Boltzmann transport, 3 runs (20 atoms, 6 bands): from 2 s (104 irreducible k-points) to 4 s (693 irreducible k-points) on 4 vCPUs (Intel Xeon), summing to 8 s.", "Together these used 74 vCPU-minutes."]}}